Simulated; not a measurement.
{"formula": "NiTe2", "space_group": "P-3m1", "property": "sound speeds, the Debye temperature, and rough estimates of the thermal conductivity", "method": {"name": "Christoffel's equation for sound, starting from the crystal as relaxed in rVV10", "program": "VASP 6.6.1", "run_in": "rVV10", "by_quantity": ["Debye temperature, longitudinal speed of sound, transverse speed of sound: rVV10, from the elastic constants"], "in_general": "The elastic constants, from strained cells in the ground state's own method, give the speeds and the Debye temperature. Cahill's model gives the conductivity of a glass, and Slack's formula a rough one for the crystal, with no scattering calculated and the anharmonicity guessed from Poisson's ratio. In our test on 51 measured crystals, with r²SCAN's elastic constants, Slack's was typically off by a factor of 2.6, either way. The ground state's own program gives the stresses. Our own scripts fit the elastic constants to them, and apply the published formulas."}, "values": {"longitudinal_sound_speed_of_a_polycrystal_in_km/s": 3.35, "shear_sound_speed_of_a_polycrystal_in_km/s": 1.75, "Debye_mean_of_the_sound_speeds_in_km/s": 1.88, "highest_sound_speed_in_any_direction_in_km/s": 4.03, "lowest_sound_speed_in_any_direction_in_km/s": 1.3, "acoustic_impedance_of_a_polycrystal_in_MRayl": 24.1, "Debye_temperature_from_the_elastic_constants_in_K": 194, "least_lattice_thermal_conductivity_at_300_K_by_Cahill's_model_in_W/(m_K)": 0.44, "lattice_thermal_conductivity_at_300_K_by_Slack's_formula_in_W/(m_K)": null}, "structure": {"cell": {"a": 3.935, "c": 5.407}, "sites": [["Ni", "1a", 0, 0, 0], ["Te", "2d", "1/3", "2/3", 0.2462]], "relaxed_in": "rVV10", "starting_structure": "a measured one from the Crystallography Open Database"}, "notes_on_the_results": {"notes": ["Sound, from the elastic constants by VASP's rVV10: in a polycrystal 3.35 km/s lengthwise and 1.75 in shear, from a bulk modulus of 51.5 GPa, a shear modulus of 22.0 GPa and a density of 7.19 g/cm³. Its acoustic impedance is 24.1 MRayl.", "The three waves' speeds in km/s are 4.00, 2.32 and 1.30 along a; 2.82, 1.39 and 1.39 along c. Over all directions they range from 1.30 to 4.03.", "Debye temperature: 194 K, from a mean speed of 1.88 km/s, which is over the single crystal's directions and weights the slowest waves most.", "Cahill's model gives 0.44 W/(m K) at 300 K for the conductivity that its lattice would have as a glass, which is roughly the least that it could have.", "In rVV10 it is a metal, whose electrons carry and scatter heat, so Slack's estimate is left out."]}, "run_times": {"this_calculation": ["The learned potential PET-OMat, finite-difference Hessian to precondition DFT's relaxation, 4 runs (3 atoms): 8 to 10 s each on 4 vCPUs (Intel Xeon), summing to 36 s.", "VASP, rVV10 relaxation in a fixed cell for the elastic constants, 4 runs (3 atoms, 5,054 k-points): from 6.1 min (2 steps) to 9.8 min (4 steps) on 16 vCPUs, summing to 32 min.", "Together these used 8.7 vCPU-hours."]}}